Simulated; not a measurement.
{"formula": "SnS", "space_group": "Amm2", "property": "band gap", "method": {"name": "HSE06, without phonons or spin–orbit coupling, but for the values that name the coupling", "program": "dft", "known_error": "In our tests HSE06 closed several narrow gaps, of up to 0.3 eV, and an optical one of 0.75 eV. A zero can also be false where the real crystal has a lower symmetry."}, "notes": ["The calculation keeps the crystal's symmetry, so it could miss a gap that needs orbitals or charges to order, or atoms to pair."], "values": {"band_gap_eV": 0.0, "band_gap_with_spin_orbit_eV": 0.0}, "measured": ["Measured on SnS (Pnma): band gap 1.08 eV (300 K, optical absorption).", "Measured on SnS (orthorhombic (GeS-type, Pnma)): band gap 1.16 eV (single crystal, 20 K, x-polarised optical absorption).", "Measured on SnS (orthorhombic, Pnma): band gap 1.09 eV (300 K)."], "structure": {"cell": {"a": 3.914, "b": 9.402, "c": 8.357}, "sites": [["Sn", "2a", 0, 0, 0], ["Sn", "4e", 0.5, 0.2137, 0.2483], ["S", "2b", 0.5, 0, 0.7865], ["S", "4d", 0, 0.2049, 0.4513]], "relaxed_in": "r²SCAN+rVV10", "starting_structure": "a calculated one from the Alexandria database"}, "ground_state": {"method": "r²SCAN+rVV10", "program": "dft", "energy_above_hull_meV_per_atom": 96, "band_gap_eV": 0.0, "band_gap_with_spin_orbit_eV": 0.0, "magnetic_order": "none"}, "notes_on_the_results": {"notes": ["The valence and conduction bands overlap, by at least 0.48 eV.", "When HSE06 is made self-consistent with spin–orbit coupling, any gap is still under 0.05 eV.", "The remaining notes are on the crystal's structure and ground state.", "The crystal lies 96 meV per atom above another structure of this formula, a measured one (COD 8104281) in space group Pnma."]}, "run_times": {"this_property": ["HSE06 single point with band energies (6 atoms, 147 k-points, bands at 7 k-points): 21 s on 16 vCPUs (Intel Xeon).", "HSE06+SOC single point with band energies (6 atoms, 147 k-points, bands at 1 k-point): 94 s on 16 vCPUs (AMD EPYC).", "Together these used 31 vCPU-minutes."]}}